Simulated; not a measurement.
{"fragment": "NiCp(NO)", "formula": "NiC5H5NO", "covered_by": "(Cp)*, 3 in the cell, or 1.9 a nm²", "abbreviations": {"Cp": "cyclopentadienyl, C5H5"}, "face": "NiSi(111)", "about": "Part of a network of reactions for the thermal atomic layer deposition of NiSi on itself. The slab was cut from the crystal at rev-vdW-DF2's lattice (a = 5.156, b = 3.364, c = 5.600 Å), and is 8.2 Å thick, with its lowest 57% of atoms held and Ni and Si outermost. In rev-vdW-DF2 it had the lowest surface energy, by only 1 to 3%, of 39 endings of 9 low-index faces that aren't polar, each in its smallest cell, at chemical potentials midway between those of the film's equilibria with its two neighbouring solids. In rev-vdW-DF2's tests of this slab with Cl, CO and an adatom, a finer k-mesh than the energies' moved an energy of adsorption by up to 0.01 eV (0.8%), a wider cell (where the site was the same) by 0.009 eV (0.7%), and more held layers by 0.03 eV (2.3%), where the percentages are of those energies' mean size.", "method": "Plane-wave PAW DFT in our DFT code. rev-vdW-DF2 made the structures and vibrations, from starts that learned potentials proposed, and r²SCAN+rVV10, optB88-vdW and RPBE are single points on those structures. optB88-vdW is close kin to rev-vdW-DF2, so their agreement shows little. RPBE has no dispersion, so it binds large fragments too weakly, to the slab and to each other. A star marks what is adsorbed. Energies are electronic, with no zero-point energy unless they say so. PET-MAD ran with D3 dispersion. The slab is Ni56Si64, with its lowest 68 atoms held, in a cell of 1.54 nm² by 25 Å, with a dipole correction. Its k-mesh is 2×2 shifted for structures and 3×3 shifted for energies, which are extrapolated from a Gaussian smearing of 0.2 eV. Each energy had a search for lower electronic states. rev-vdW-DF2's also tested for a magnet, and the other methods have spin only where it found one. In a bond or a structure the slab's atoms are marked (s) and the layer's (l), and z is from the slab's highest atom under the layer alone. Atoms count as bonded within 1.22 times the sum of their covalent radii plus 0.1 Å, and hollows of different stacking aren't told apart. Wavenumbers are with the slab held still, so by the reduced mass the stretch of a bond to one of its atoms is too low, by up to about half where that atom is much the lighter. The layer is held still too, so the stretch of a heavy atom's bond to one of its light atoms can be several times too low. The layer's copies are spectators, and whatever the equation names is added to them. Every structure has that same count, which stay whole on the slab but are arranged anew, and its energy is taken against the layer alone, as its own search arranged it, which needn't be the lowest way. What is added can squeeze the spectators into the rest of a small cell, which can cost more than on a wide face at this coverage. Only a metal atom that is added, bare or in a complex, may bond to spectators, and not if one of its ligands is their like. Any other bond to one counts as another species, and so as another step. Whether such a layer would form, or last at a process's temperature, isn't tested here.", "the_layer_alone_in_rev-vdW-DF2": {"copies_by_their_bonds": {"C to 1 Si (×3)": 3}}, "known_errors": ["Against 9 binding energies of H, O and small molecules on Ru, Rh and Ir, derived from measurements, the mean absolute error was 0.33 eV (29% of the mean size) in rev-vdW-DF2, 0.49 (43%) in r²SCAN+rVV10, 0.33 (29%) in optB88-vdW and 0.29 (25%) in RPBE. In rev-vdW-DF2, all of them were too strong. RPBE's error is mostly that of NH₃ and two alkanes, which it binds too weakly or not at all. In rev-vdW-DF2, 7 differences between them of over 0.2 eV (0.61 on average) were 25% off, and 100% had the right sign. So rev-vdW-DF2 missed our pass mark (0.2 eV and 25%, with differences under 50% off and 85% right in sign). Trends between faces are barely tested. No measured case had a halogen, a precursor or a large ligand, or was on Mo or a compound.", "In all 26 whole reactions that were checked against tabulated enthalpies (of metal halides, carbonyls and RuO₄), all four methods put the way from the gaseous precursor to the film too far uphill, by a mean 1.6 to 1.9 eV a molecule (47% to 57% of the mean size). Their spread doesn't show this error, and how it's shared among the steps is unknown.", "That check is of clean faces. Among spectators only two values were checked, water's binding among O on Ru and CO's barrier to burning among O on Rh (with 0.44 of a layer, against the measured 0.5), and the mean absolute error was 0.18 eV (20% of the mean size) in rev-vdW-DF2, 0.33 (37%) in r²SCAN+rVV10, 0.18 (21%) in optB88-vdW and 0.27 (30%) in RPBE. These are too few for a pass.", "A lower arrangement may exist. A fragment that is no step's reactant has seldom had such a start.", "Of 161 random states and tops on covered faces, a search twice as long from another seed found one lower by over 0.1 eV for 29 (18%), by 1.12 eV at most, and only a higher one for 25. It found one for 1 of the 2 that had none.", "In 14 random cases with no spin in the narrower cells, VASP's r²SCAN+rVV10 gave the saddles' heights over their two ends within 0.008 eV of this program's on average (1.0% of their mean size), and 0.04 eV at worst."], "search": "The learned potential PET-MAD relaxed 112 starts, and then 64 changes to the lowest. The starts brought the free molecule down onto the layer or into a hole in it, or took its poses from the clean face, so a lower form may lie behind a barrier. Some were set aside, as it broke up (2 starts). Another learned potential relaxed the lowest again. DFT relaxed 3 of the proposed structures.", "reaction": "NiCp(NO)(g) → NiCp(NO)*", "its_energy_eV": {"covered": {"rev-vdW-DF2": -2.62, "r²SCAN+rVV10": -3.0, "optB88-vdW": -2.79, "RPBE": -1.01, "range": "1.99 eV, 85% of their mean size (0.38 eV without RPBE)", "signs": "agree"}, "clean": {"rev-vdW-DF2": -2.77, "r²SCAN+rVV10": -3.27, "optB88-vdW": -2.86, "RPBE": -1.33}}, "rise_from_the_clean_face_eV": {"rev-vdW-DF2": 0.15, "r²SCAN+rVV10": 0.27, "optB88-vdW": 0.07, "RPBE": 0.31, "range": "0.24 eV, 120% of their mean size (0.20 eV without RPBE)", "signs": "agree"}, "entrance": "PET-MAD pressed the molecule through the layer onto the slab and lifted it off in several ways, and DFT relaxed only the highest point of the lowest one or two, with the height of its centre held and springs that keep its bonds from stretching far, which can raise it. A point whose layer then moved by over 0.8 Å is passed over, so the easiest way in may be lower. It lay 5.2 Å from the slab, and at -0.29 eV against the free molecule in rev-vdW-DF2. So no clear barrier over the gas was seen, but the potential may hide one further in. The layer moved by up to 0.6 Å in that relaxation, so a point further in may lie higher.", "in_rev-vdW-DF2": {"bonded": "Ni to 1 Ni and 2 Si; N to 2 Si; O to 1 Si", "bonded_on_the_clean_face": "Ni to 1 Ni and 2 Si; N to 2 Si; O to 1 Si", "bonds_to_the_slab_Å": {"Ni1–Si(s)": [2.33, 2.69], "Ni1–Ni(s)": [2.63], "N12–Si(s)": [1.8, 1.84], "O13–Si(s)": [1.81]}, "own_bonds_Å": {"Ni1–C2": 2.05, "Ni1–C4": 2.06, "C2–C4": 1.45, "Ni1–C6": 2.17, "C4–C6": 1.43, "Ni1–C8": 2.19, "C6–C8": 1.42, "Ni1–C10": 2.14, "C2–C10": 1.42, "C8–C10": 1.43, "Ni1–N12": 2.06, "N12–O13": 1.48}, "bader_charge_e": -2.11, "bader_charges_e": {"Ni1": 0.34, "C2": -0.11, "C4": -0.11, "C6": -0.09, "C8": -0.08, "C10": -0.1, "N12": -1.29, "O13": -0.93}, "work_function_eV": {"the_layer_alone": 3.72, "with_it": 3.71}, "to_the_nearest_spectators_Å": ["H7–H(l) 2.63", "O13–H(l) 2.79", "O13–H(l) 3.06"], "structure_Å": "Ni1 0.00 0.00 1.68; C2 1.36 0.27 3.19; H3 2.35 0.70 3.07; C4 1.04 -1.14 3.04; H5 1.74 -1.92 2.76; C6 -0.34 -1.31 3.37; H7 -0.90 -2.24 3.33; C8 -0.87 -0.03 3.68; H9 -1.92 0.19 3.89; C10 0.18 0.95 3.59; H11 0.08 2.01 3.79; N12 -1.69 0.66 0.69; O13 -3.07 0.76 1.23; Si(s) -1.52 -0.76 -0.40; Ni(s) 0.46 -1.72 -0.27; Si(s) 1.63 0.23 0.03; Si(s) -1.09 2.03 -0.37; Si(s) -4.11 0.95 -0.24; H(l) 0.52 -4.25 2.41; H(l) -5.38 1.64 2.52; H(l) -4.20 -1.84 2.39"}, "notes": ["Some of the clean face's values are from a cell of another width."], "run_times": ["a search for a fragment's layers with the learned potential PET-MAD (200 atoms): 3,803 s on 16 vCPUs (AMD EPYC).", "anneals by molecular dynamics, and relaxations with a learned potential, and not DFT (150 atoms): 98 s on one shared H100.", "relaxations with a learned potential, and not DFT, 2 runs (150 to 163 atoms): 1 to 2 s each on one shared H100.", "rev-vdW-DF2 relaxation of a slab in our DFT code, 7 runs (150 to 163 atoms): 101 to 371 s each on 16 vCPUs (AMD EPYC).", "rev-vdW-DF2 single point on a slab in our DFT code, with a search for lower electronic states, 7 runs (150 to 163 atoms): 44 to 1,449 s each on 16 vCPUs (AMD EPYC, Intel Xeon).", "a search for a fragment's poses with the learned potential PET-MAD (133 atoms): 1,973 s on 16 vCPUs (Intel Xeon).", "a search for a fragment's poses among spectators with the learned potential PET-MAD (163 atoms): 2,649 s on 16 vCPUs (AMD EPYC).", "r²SCAN+rVV10 single point on a slab in our DFT code, with a search for lower electronic states, 4 runs (150 to 163 atoms): 249 to 633 s each on 16 vCPUs (AMD EPYC, Intel Xeon).", "optB88-vdW single point on a slab in our DFT code, with a search for lower electronic states, 4 runs (150 to 163 atoms): 119 to 286 s each on 16 vCPUs (AMD EPYC, Intel Xeon).", "RPBE single point on a slab in our DFT code, with a search for lower electronic states, 4 runs (150 to 163 atoms): 97 to 370 s each on 16 vCPUs (Intel Xeon).", "rev-vdW-DF2 force constants of an adsorbate by finite differences in our DFT code, 3 runs (163 atoms): 560 to 2,625 s each on 16 vCPUs (AMD EPYC, Intel Xeon).", "rev-vdW-DF2 relaxation with a molecule's height held in our DFT code, with the learned potential PET-MAD choosing the steps, 2 runs (163 atoms): 678 to 1,162 s each on 16 vCPUs (AMD EPYC, Intel Xeon)."]}